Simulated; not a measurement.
{"title": "Si₃H₈(g) → SiH(SiH₃)₂* + H*, at neighbouring atoms of two dimers in one row (bare Si and bare Si) on Si(001)-2×1", "sort": "dissociative adsorption", "process": "epitaxy on Si from the vapour, or its doping, pretreatment or contamination", "equation": "Si₃H₈(g) → SiH(SiH₃)₂* + H*", "surface": "Si(001)-2×1: rows of dimers, eight to a cell. It is clean. The site is neighbouring atoms of two dimers in one row (Si and Si), which are bare. In the equation, * marks a group on the surface.", "molecules": ["trisilane"], "series": [{"series": "dissociative adsorption, as the reaction changes (crystal: Si; face: (001)-2×1; cover of the other sites: none; at neighbouring atoms of two dimers in one row (bare Si and bare Si))", "what_changes": "the reaction", "here": "Si₃H₈(g) → SiH(SiH₃)₂* + H*"}, {"series": "dissociative adsorption, as the site changes (reaction: Si₃H₈(g) → SiH(SiH₃)₂* + H*; crystal: Si; face: (001)-2×1; cover of the other sites: none)", "what_changes": "the site", "here": "at neighbouring atoms of two dimers in one row (bare Si and bare Si)"}, {"series": "dissociative adsorption, as the crystal changes (reaction: Si₃H₈(g) → SiH(SiH₃)₂* + H*; face: (001)-2×1; cover of the other sites: none; site: neighbouring atoms of two dimers in one row)", "what_changes": "the crystal", "here": "Si, at neighbouring atoms of two dimers in one row (bare Si and bare Si)"}, {"series": "dissociative adsorption, as the cover of the other sites changes (reaction: Si₃H₈(g) → SiH(SiH₃)₂* + H*; crystal: Si; face: (001)-2×1; at neighbouring atoms of two dimers in one row (bare Si and bare Si))", "what_changes": "the cover of the other sites", "here": "none"}, {"series": "dissociative adsorption, as the site's atoms change (reaction: Si₃H₈(g) → SiH(SiH₃)₂* + H*; crystal: Si; face: (001)-2×1; cover of the other sites: none; site: neighbouring atoms of two dimers in one row)", "what_changes": "the site's atoms", "here": "at neighbouring atoms of two dimers in one row (bare Si and bare Si)"}], "method": {"slab": "The slab has 7 atomic layers, and was built at the bulk's r²SCAN+rVV10 lattice constants. Its lowest two layers are held, as is the underside's ending of H. The top's reconstruction and cover were chosen, and weren't tested against others. For this record DFT relaxed all but the 64 held atoms of the slab's 144 (Si₁₁₂H₃₂), in a periodic cell of 15.37 by 15.37 Å at 90° (2.36 nm²) that is 27.5 Å high.", "dft": "Plane-wave PAW DFT in our DFT code, with a cutoff of 510 eV (around which the plane waves fade out), the single k-point (0.25, 0.25), Gaussian smearing of 0.02 eV and a dipole correction. Each gas is one molecule in a box, at the same cutoff. Structures were converged on r²SCAN+rVV10's own forces, to 0.03 eV/Å unless a doubt says otherwise, by our optimiser, in which a learned potential only chooses the next point. Each energy is then a single point with a search for lower electronic states, magnetic ones included. The values in HSE06-D3(BJ), rev-vdW-DF2 and RPBE are such single points on r²SCAN+rVV10's structures, and not those methods' own minima or saddles. RPBE has no dispersion term, so can put a state that dispersion binds, as it does a large adsorbed molecule, far too high.", "search": "Paths were searched with the potential PET-MAD (PET-MAD-S 1.6, learned from r²SCAN without spin), with D3(BJ) added. From 2 choices of reacting atoms it relaxed 112 poses with the bonds half made, tried to climb from 22 of them to saddles, and drove the bonds from 10 other starts, and found 3 paths, repeats included. 2 of the lowest paths were then tried in DFT. The record gives one that runs downhill from the gas if there is one, and otherwise the lowest, preferring those without side reactions. Each saddle has a negative curvature in DFT, and was followed down on both sides. A lower path, or another reaction altogether, may exist. Any barrier between the gas and the path's start wasn't searched for in DFT.", "zero_point_terms": "They are harmonic, from the vibrations of 18 atoms at and around the reacting bonds, with all the others held. Each is for r²SCAN+rVV10's own states, and needn't suit a method whose value is between others.", "warnings": "The optimiser's points go through the program's interface for dynamics, which can warn of a trajectory's energy whenever the search jumps to an unrelated structure. A real change of electronic state at a given structure shows against its single point, and is then listed as a doubt."}, "known_errors": ["This sort of step missed our check against measurements. Against 3 measured activation energies of hydrides' and HCl's sticking on Si(001) and Ge(001), with zero-point terms added and the lowest of our mechanisms for each, r²SCAN+rVV10 was off by 0.33 eV on average (98% of their mean size), and too low in each. On the same structures the error was 0.26 eV (77%) in HSE06-D3(BJ), 0.21 eV (62%) in rev-vdW-DF2, 0.19 eV (57%) in RPBE. An apparent activation energy of sticking is only a rough measure of the saddle's energy from the gas.", "In 94 random steps of this kind, a second search with two to four times the tries found a path more than 0.1 eV lower, or one with no barrier, in 6, where barriers averaged 1.0 eV. Six slower ones hadn't ended, and neither search can find a mechanism that wasn't among its routes.", "On our structures, mostly of non-metals, VASP's single points repeated 133 of r²SCAN+rVV10's barriers to 0.008 eV on average (1% of their mean size), and 159 reaction energies to 0.012 eV (1%). A finer k-mesh moved such values by under 0.01 eV on average (under 1%), and by 0.17 eV at most.", "Energies are electronic ones, extrapolated to no smearing, with no zero-point, thermal or entropy terms and no spin–orbit coupling. They hold for this slab and coverage, and the slab's size wasn't varied for this case."], "doubts": ["Some of these results are doubtful; see the notes after them."], "reacting_bonds": {"site_and_mechanism": "SiH(SiH₃)₂ goes to a surface Si atom and H to the other", "bonds_to_form": ["Si145–Si11", "H154–Si15"], "bonds_to_break": ["Si145–H154"]}, "outcome": "One saddle was found on the path.", "values": [{"quantity": "barrier", "definition": "The energy of the saddle less that of the path's start.", "eV": {"r²SCAN+rVV10": 0.42, "HSE06-D3(BJ)": 0.52, "rev-vdW-DF2": 0.39, "RPBE": 0.22}, "agreement": "The slab's 3 methods with dispersion span 0.13 eV, or 31% of r²SCAN+rVV10's value.", "zero_point_term_to_add_eV": {"r²SCAN+rVV10": -0.06}}, {"quantity": "saddle's energy from the gas", "definition": "The energy of the saddle less that of the reactants apart. It's negative where the saddle lies below the gas's level.", "eV": {"r²SCAN+rVV10": -0.33, "HSE06-D3(BJ)": -0.49, "rev-vdW-DF2": -0.34, "RPBE": 0.37}, "agreement": "The slab's 3 methods with dispersion agree on the sign, and span 0.16 eV, or 48% of r²SCAN+rVV10's value. RPBE, without dispersion, has the opposite sign to r²SCAN+rVV10.", "zero_point_term_to_add_eV": {"r²SCAN+rVV10": -0.04}}, {"quantity": "reverse barrier", "definition": "The energy of the saddle less that of the path's end.", "eV": {"r²SCAN+rVV10": 2.26, "HSE06-D3(BJ)": 2.22, "rev-vdW-DF2": 1.84, "RPBE": 1.8}, "agreement": "The slab's 3 methods with dispersion span 0.42 eV, or 19% of r²SCAN+rVV10's value.", "zero_point_term_to_add_eV": {"r²SCAN+rVV10": -0.06}}, {"quantity": "largest rise", "definition": "Each method's own largest rise from one state to a later one, between the reactants and the products, among the states that it calculated. In r²SCAN+rVV10 it's from the path's start to the saddle.", "eV": {"r²SCAN+rVV10": 0.42, "HSE06-D3(BJ)": 0.52, "rev-vdW-DF2": 0.39, "RPBE": 0.37}, "agreement": "The slab's 3 methods with dispersion span 0.13 eV, or 31% of r²SCAN+rVV10's value.", "zero_point_term_to_add_eV": {"r²SCAN+rVV10": -0.06}}, {"quantity": "adsorption energy", "definition": "The energy of the path's start less that of the reactants apart. It's negative where the gas binds, before it reacts. Only places near the reacting sites were searched.", "eV": {"r²SCAN+rVV10": -0.75, "HSE06-D3(BJ)": -1.01, "rev-vdW-DF2": -0.73, "RPBE": 0.14}, "agreement": "The slab's 3 methods with dispersion agree on the sign, and span 0.28 eV, or 37% of r²SCAN+rVV10's value. RPBE, without dispersion, has the opposite sign to r²SCAN+rVV10.", "zero_point_term_to_add_eV": {"r²SCAN+rVV10": 0.02}}, {"quantity": "reaction energy", "definition": "The energy of the path's end less that of the reactants apart. It's negative where the step releases energy. The product is the minimum in which this path ends, relaxed again from a start with unpaired spins, and may not be the lowest.", "eV": {"r²SCAN+rVV10": -2.59, "HSE06-D3(BJ)": -2.71, "rev-vdW-DF2": -2.18, "RPBE": -1.43}, "agreement": "The slab's 3 methods with dispersion agree on the sign, and span 0.53 eV, or 20% of r²SCAN+rVV10's value. RPBE, without dispersion, has the same sign as r²SCAN+rVV10.", "zero_point_term_to_add_eV": {"r²SCAN+rVV10": 0.03}}, {"quantity": "reaction energy to the lowest product found", "definition": "The same equation's energy, to the lowest product of a separate search over sites and conformers, which a learned potential proposed and DFT relaxed. No path to that product was calculated. This case's series take this value. Its route or site, before it relaxed: SiH(SiH₃)₂ goes to a surface Si atom and H to the other. In it Si11 is bonded to Si145, Si23, Si27 and Si12; Si15 is bonded to H154, Si27, Si31 and Si16; Si145 is bonded to H155, Si150, Si11 and Si146; H154 is bonded to Si15. It's the lower of the two in r²SCAN+rVV10, but in RPBE the product of the plain reaction energy lies lower.", "eV": {"r²SCAN+rVV10": -2.71, "HSE06-D3(BJ)": -2.94, "rev-vdW-DF2": -2.31, "RPBE": -1.25}, "agreement": "The slab's 3 methods with dispersion agree on the sign, and span 0.63 eV, or 23% of r²SCAN+rVV10's value. RPBE, without dispersion, has the same sign as r²SCAN+rVV10."}], "rate_constants": {"about": "log₁₀ of rates in s⁻¹ over one saddle at one site, by harmonic transition-state theory. Each takes its method's energies, and r²SCAN+rVV10's quantum vibrations of the atoms that the zero-point terms cover, with those under 50 cm⁻¹ raised to that. The spread is that of the methods with dispersion. It isn't the whole error, since tunnelling, other paths, anharmonic motion and the other atoms' entropy are left out. None is given where a barrier is too low for the theory, or from a molecule that the method binds by under 3kT. They haven't been checked against measurements, and aren't rates of growth or etching.", "tables": [{"of": "From the gas over the saddle. It's for a free site and an ideal gas at 1 Torr, and holds while adsorbed molecules mostly desorb again. None is given where they would mostly fill the site.", "rates": [{"celsius": 400, "log10_per_second": {"r²SCAN+rVV10": 3.0, "HSE06-D3(BJ)": 4.2, "rev-vdW-DF2": 3.0, "RPBE": -2.3}, "spread_in_decades": 1.2}, {"celsius": 600, "log10_per_second": {"r²SCAN+rVV10": 2.5, "HSE06-D3(BJ)": 3.4, "rev-vdW-DF2": 2.6, "RPBE": -1.5}, "spread_in_decades": 0.9}, {"celsius": 800, "log10_per_second": {"r²SCAN+rVV10": 2.3, "HSE06-D3(BJ)": 3.0, "rev-vdW-DF2": 2.3, "RPBE": -1.0}, "spread_in_decades": 0.7}, {"celsius": 1000, "log10_per_second": {"r²SCAN+rVV10": 2.2, "HSE06-D3(BJ)": 2.8, "rev-vdW-DF2": 2.2, "RPBE": -0.6}, "spread_in_decades": 0.6}]}, {"of": "From the path's start over the saddle. The molecule can desorb instead, so this doesn't rank gases by how readily they react.", "rates": [{"celsius": 400, "log10_per_second": {"r²SCAN+rVV10": 9.7, "HSE06-D3(BJ)": 9.0, "rev-vdW-DF2": 10.0, "RPBE": null}, "spread_in_decades": 1.0}, {"celsius": 600, "log10_per_second": {"r²SCAN+rVV10": 10.4, "HSE06-D3(BJ)": 9.8, "rev-vdW-DF2": 10.6, "RPBE": null}, "spread_in_decades": 0.8}, {"celsius": 800, "log10_per_second": {"r²SCAN+rVV10": 10.8, "HSE06-D3(BJ)": 10.3, "rev-vdW-DF2": 10.9, "RPBE": null}, "spread_in_decades": 0.6}, {"celsius": 1000, "log10_per_second": {"r²SCAN+rVV10": 11.1, "HSE06-D3(BJ)": 10.7, "rev-vdW-DF2": 11.2, "RPBE": null}, "spread_in_decades": 0.5}]}, {"of": "Backwards from the path's end over the saddle.", "rates": [{"celsius": 400, "log10_per_second": {"r²SCAN+rVV10": -3.3, "HSE06-D3(BJ)": -3.0, "rev-vdW-DF2": -0.2, "RPBE": 0.1}, "spread_in_decades": 3.1}, {"celsius": 600, "log10_per_second": {"r²SCAN+rVV10": 0.5, "HSE06-D3(BJ)": 0.7, "rev-vdW-DF2": 2.9, "RPBE": 3.1}, "spread_in_decades": 2.4}, {"celsius": 800, "log10_per_second": {"r²SCAN+rVV10": 2.9, "HSE06-D3(BJ)": 3.1, "rev-vdW-DF2": 4.9, "RPBE": 5.0}, "spread_in_decades": 2.0}, {"celsius": 1000, "log10_per_second": {"r²SCAN+rVV10": 4.5, "HSE06-D3(BJ)": 4.7, "rev-vdW-DF2": 6.2, "RPBE": 6.3}, "spread_in_decades": 1.7}]}]}, "notes": ["HSE06-D3(BJ)'s values are less sure, since the program warned of the surface before the step, the path's start, the saddle and the path's end (dispersion reference change)."], "states": {"about": "All of these are r²SCAN+rVV10's, unless a key names another method. An atom's number is its place in the cell, and a bonded neighbour is any atom within about 1.3 times the sum of the covalent radii, which at a saddle can be a mere contact. Energies count from the surface before the step, with any arriving gas far away. An imaginary wavenumber is from DFT's curvature along a direction that the optimiser's model gave, so its size is a lower limit. Stiff vibrations are the harmonic ones above 1300 cm⁻¹, of the atoms around the reacting bonds alone. Bader's charges are left out where their basins were doubtful, and on a slab with covalent bonds between like atoms, where their signs can mislead. Löwdin's are on another scale, and are too positive by the electrons that their orbitals miss, as their mean shows. Atoms' moments are Hirshfeld's. A slab's gap and edges are those of the whole thin slab at its k-points, surface states and underside included, so they aren't the material's own. Those points omit Γ, so they can overstate even the slab's gap, and serve only to compare states. Where a molecule has no bound empty level, its LUMO is a state of its box. The dipole is the whole cell's, and is positive where its positive end is on top.", "in_order": [{"state": "the surface before the step", "is": "a minimum", "bonded_neighbours_Å": {"Si11": "Si12 2.34, Si23 2.39, Si27 2.39", "Si15": "Si27 2.33, Si31 2.33, Si16 2.34"}, "loewdin_charges_e": {"Si11": -0.12, "Si15": 0.24, "mean of all atoms": 0.04}, "gap_eV": {"r²SCAN+rVV10": 0.58, "HSE06-D3(BJ)": 0.96}, "band_edges_from_the_vacuum_eV": {"r²SCAN+rVV10": {"highest_filled": -5.34, "lowest_empty": -4.76}, "HSE06-D3(BJ)": {"highest_filled": -5.51, "lowest_empty": -4.55}}, "dipole_e_Å": -0.33}, {"state": "the arriving gas", "is": "a molecule of Si₃H₈", "lengths_Å": {"Si145–H154": 1.49}, "stiff_vibrations_per_cm": [2191, 2198, 2209, 2213, 2217, 2218, 2220, 2222], "bonded_neighbours_Å": {"Si145": "H155 1.49, H154 1.49, Si146 2.34, Si150 2.34", "H154": "Si145 1.49"}, "loewdin_charges_e": {"Si145": 0.24, "H154": -0.06, "mean of all atoms": 0.05}, "homo_lumo_gap_eV": {"r²SCAN+rVV10": 6.35, "HSE06-D3(BJ)": 6.88}}, {"state": "the path's start", "is": "a minimum", "energy_eV": -0.75, "lengths_Å": {"Si145–Si11": 4.18, "H154–Si15": 1.75, "Si145–H154": 1.57}, "stiff_vibrations_per_cm": [1780, 2205, 2212, 2219, 2225, 2228, 2236, 2248], "bonded_neighbours_Å": {"Si11": "Si12 2.34, Si27 2.39, Si23 2.39", "Si15": "H154 1.75, Si27 2.35, Si31 2.35, Si16 2.41", "Si145": "H155 1.48, H154 1.57, Si150 2.34, Si146 2.35", "H154": "Si145 1.57, Si15 1.75"}, "loewdin_charges_e": {"Si11": -0.18, "Si15": 0.24, "Si145": 0.33, "H154": -0.07, "mean of all atoms": 0.04}, "gap_eV": {"r²SCAN+rVV10": 0.6, "HSE06-D3(BJ)": 0.98}, "dipole_e_Å": 0.12}, {"state": "the saddle", "is": "a saddle", "energy_eV": -0.33, "lengths_Å": {"Si145–Si11": 2.96, "H154–Si15": 1.71, "Si145–H154": 1.72}, "angles_deg": {"H154–Si145–Si11": 76, "Si145–H154–Si15": 160}, "imaginary_wavenumber_per_cm": 91, "stiff_vibrations_per_cm": [2157, 2181, 2190, 2206, 2208, 2213, 2221], "bonded_neighbours_Å": {"Si11": "Si27 2.34, Si12 2.36, Si23 2.39", "Si15": "H154 1.71, Si27 2.33, Si31 2.38, Si16 2.43", "Si145": "H155 1.49, H154 1.72, Si146 2.33, Si150 2.35", "H154": "Si15 1.71, Si145 1.72"}, "loewdin_charges_e": {"Si11": -0.1, "Si15": 0.2, "Si145": 0.26, "H154": -0.1, "mean of all atoms": 0.04}, "gap_eV": {"r²SCAN+rVV10": 0.57, "HSE06-D3(BJ)": 0.95}, "dipole_e_Å": -0.13}, {"state": "the path's end", "is": "a minimum", "energy_eV": -2.59, "lengths_Å": {"Si145–Si11": 2.34, "H154–Si15": 1.49, "Si145–H154": 4.43}, "stiff_vibrations_per_cm": [1739, 2150, 2160, 2207, 2210, 2222, 2229, 2245], "bonded_neighbours_Å": {"Si11": "Si145 2.34, Si23 2.35, Si27 2.36, Si12 2.40", "Si15": "H154 1.49, Si27 2.36, Si31 2.36, Si16 2.40", "Si145": "H155 1.49, Si150 2.34, Si11 2.34, Si146 2.34", "H154": "Si15 1.49"}, "loewdin_charges_e": {"Si11": 0.03, "Si15": 0.16, "Si145": 0.1, "H154": -0.05, "mean of all atoms": 0.04}, "moments_muB": {"cell": 0.0, "Si16": 0.56, "Si12": -0.55}, "gap_eV": {"r²SCAN+rVV10": 0.56, "HSE06-D3(BJ)": 0.93}, "dipole_e_Å": 0.15, "other_bonds_since_the_reactants": "Si7–H147 formed"}]}, "structures": {"about": "Positions in Å of the reacting groups and the atoms that hold them, with the vacuum along +z. The slab is periodic in its plane, so two bonded atoms may be printed a cell apart. The minima and saddles are r²SCAN+rVV10's.", "the path's start": "Si7 8.67 3.85 14.54; Si11 8.31 7.72 15.24; Si12 10.54 7.71 14.53; Si15 8.61 11.53 14.70; Si16 10.94 11.53 15.32; Si23 7.79 5.88 13.81; Si27 7.83 9.52 13.76; Si31 7.80 13.54 13.79; Si145 6.70 11.12 17.04; Si146 7.52 9.72 18.75; H147 6.73 8.46 18.75; H148 8.95 9.45 18.51; H149 7.35 10.42 20.04; Si150 5.70 13.14 17.69; H151 5.32 13.95 16.50; H152 4.50 12.82 18.50; H153 6.68 13.87 18.52; H154 8.03 11.59 16.35; H155 5.96 10.38 16.00", "the saddle": "Si7 8.65 3.86 14.56; Si11 8.32 7.86 15.10; Si12 10.61 7.73 14.52; Si15 8.55 11.43 14.79; Si16 10.92 11.49 15.32; Si23 7.75 5.89 13.85; Si27 7.83 9.57 13.58; Si31 7.79 13.49 13.87; Si145 7.07 9.56 17.17; Si146 7.87 7.87 18.57; H147 7.46 6.57 17.98; H148 9.35 7.95 18.59; H149 7.37 7.98 19.97; Si150 6.58 11.51 18.39; H151 6.18 12.57 17.43; H152 5.51 11.30 19.40; H153 7.82 11.95 19.09; H154 7.94 10.65 16.19; H155 5.83 9.20 16.41", "the path's end": "Si7 8.64 3.85 14.71; Si11 8.41 7.65 14.93; Si12 10.81 7.64 14.91; Si15 8.36 11.55 14.99; Si16 10.76 11.53 14.95; Si23 7.82 5.77 13.65; Si27 7.77 9.61 13.79; Si31 7.80 13.51 13.81; Si145 7.37 7.17 16.98; Si146 7.79 4.93 17.54; H147 7.76 4.01 16.27; H148 9.12 4.69 18.13; H149 6.73 4.30 18.36; Si150 8.05 8.47 18.80; H151 7.59 9.87 18.61; H152 7.50 7.94 20.07; H153 9.53 8.44 18.86; H154 7.86 11.53 16.40; H155 5.89 7.26 16.79"}, "notes_on_the_results": {"doubts": ["A further relaxation, which began with an unpaired electron on each lone dangling bond, lowered the path's end by 0.16 eV and the lowest product by 0.18 eV in r²SCAN+rVV10, and the values use that form. The way to it wasn't calculated, and any other state with two such bonds may be too high by about as much.", "The program warned of the lowest product in HSE06-D3(BJ) (dispersion reference change).", "One of the potential's lowest adsorbed complexes reacted as DFT relaxed it, by this step or another, so there may be a way with no barrier, or a deeper well before the saddle."]}, "run_times": ["relaxations with the learned potential PET-MAD and D3(BJ) (144 atoms): 34 s on 8 vCPUs (AMD EPYC).", "r²SCAN+rVV10 relaxation in our DFT code, with the learned potential PET-MAD choosing the steps, 15 runs (144 to 158 atoms): 44 to 1,004 s each on 16 vCPUs (AMD EPYC, Intel Xeon).", "r²SCAN+rVV10 single point in our DFT code, with a search for lower electronic states, 16 runs (144 to 155 atoms): 110 to 1,312 s each on 16 vCPUs (AMD EPYC, AMD EPYC 9755, Intel Xeon).", "search for the step's paths with the learned potential PET-MAD and D3(BJ) (155 atoms): 4,803 s on 16 vCPUs (AMD EPYC).", "r²SCAN+rVV10 relaxation of a molecule in our DFT code, with the learned potential PET-MAD choosing the steps (11 atoms): 22 s on 8 vCPUs (AMD EPYC).", "r²SCAN+rVV10 single point of a molecule in our DFT code, with a search for lower electronic states (11 atoms): 31 s on 8 vCPUs (AMD EPYC).", "r²SCAN+rVV10 search for saddles and their ends in our DFT code, with the learned potential PET-MAD choosing the steps (155 atoms): 776 s on 16 vCPUs (AMD EPYC).", "search for the lowest product with the learned potential PET-MAD and D3(BJ) (155 atoms): 292 s on 16 vCPUs (Intel Xeon).", "rev-vdW-DF2 single point in our DFT code, with a search for lower electronic states, 2 runs (144 to 155 atoms): 59 to 287 s each on 16 vCPUs (AMD EPYC, AMD EPYC 9755).", "RPBE single point in our DFT code, with a search for lower electronic states, 2 runs (144 to 155 atoms): 51 to 218 s each on 16 vCPUs (AMD EPYC, AMD EPYC 9755).", "HSE06-D3(BJ) single point in our DFT code, with a search for lower electronic states (155 atoms): 27 s on one H100.", "rev-vdW-DF2 single point of a molecule in our DFT code, with a search for lower electronic states (11 atoms): 13 s on 8 vCPUs (AMD EPYC).", "RPBE single point of a molecule in our DFT code, with a search for lower electronic states (11 atoms): 8 s on 8 vCPUs (AMD EPYC).", "HSE06-D3(BJ) single point of a molecule in our DFT code, with a search for lower electronic states (11 atoms): 28 s on 8 vCPUs (AMD EPYC).", "HSE06-D3(BJ) single point in our DFT code, with a search for lower electronic states (144 atoms): 22 s on one H200.", "rev-vdW-DF2 single points on 3 structures in our DFT code, with a search for lower electronic states (155 atoms): 689 s on 16 vCPUs (Intel Xeon).", "RPBE single points on 3 structures in our DFT code, with a search for lower electronic states (155 atoms): 283 s on 16 vCPUs (AMD EPYC).", "HSE06-D3(BJ) single points on 3 structures in our DFT code, with a search for lower electronic states (155 atoms): 2,524 s on 16 vCPUs (AMD EPYC).", "r²SCAN+rVV10 force constants by finite differences in our DFT code, 4 runs (144 to 155 atoms): 400 to 8,779 s each on 16 vCPUs (AMD EPYC, Intel Xeon).", "r²SCAN+rVV10 force constants by finite differences in our DFT code (11 atoms): 328 s on 8 vCPUs (AMD EPYC)."]}